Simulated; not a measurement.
{"material": "amorphous GeO₂ on monolayer WS₂", "family": "amorphous insulators on monolayer channels", "design": {"channel": "WS2", "host": "Ge", "guest": null, "share": 0.3, "nitrogen": 0}, "what": "one periodic stack of amorphous GeO₂ and monolayer WS₂, with two interfaces", "formula": "W12Ge42H8O88S24", "method": "A stack is periodic, with one perfect trigonal prismatic sheet of 12 formula units between the two faces of a film of the insulator. The film was melted and quenched alone by the learned potential PET-MAD, with every mass set to 25 u, and four hydrogens on each face, which extra anions balance (two H₂O in an oxide). Restraints kept it within 21 Å, the anions apart, and each hydrogen on an anion near its face. That potential, with D3's dispersion, laid the sheet on the film and set the stack's height. Then r²SCAN+rVV10 relaxed its atoms for up to about eight steps at Γ, and r²SCAN at one other k-point lined up the sheet and the film's middle by the potentials at their atoms. The insulator's edges are medians over 6 cells of the glass alone, which PET-MAD quenched and r²SCAN relaxed. They are from PBE0 with 1/ε∞ of exact exchange, in one snapshot of PET-MAD's zero-point and 300 K vibrations. The sheet is cut from the 2H crystal, as r²SCAN+rVV10 relaxes that. Its edges are the free sheet's in HSE06, each moved as spin–orbit coupling moves r²SCAN's. The code is our DFT code, but for the crystal, the spin–orbit shifts and the glass's ε∞, which are VASP's.", "check_against_measurements": {"summary": "This method failed its check, against 20 barriers for holes by photoemission on MoS₂ and WS₂ of one or more layers. A change of insulator was 1.31 eV off (root mean square), where 0.5 was allowed and predicting no change gives 1.28. The values were 1.0 eV off, and the worst, one each of TiO₂ and ZnO, 2.5 eV. Three changes of channel on silica were 0.95 eV off, against 0.57. Six conduction edges by internal photoemission were from 0.4 eV too low to 1.4 eV too high. These figures are from before hydrogen was tethered to the anions in the melt. The channel's gap, which the barrier for electrons subtracts, is unchecked, as are the density, the permittivity and the bonds.", "properties": {}}, "caveats": ["The barriers rest on the dipoles of the film's faces, which the potential and the assumed amount of hydrogen set, and the standard errors leave that out. The potential feels no long-range field, and nothing keeps a film unpolarised. So a stack's barriers are for the film's middle, between faces whose own can differ by 2 eV. An insulator that is grown on a sheet may meet it quite differently, and its screening of the sheet's gap isn't included.", "A stack has a gap if r²SCAN gives it over 0.3 eV at its one k-point. The others are averaged in, and the mean is unsound if they are the majority.", "By our own rule, a cell is partly crystallised if its cations' strongest Bragg peak is over half a perfect crystal's. Glassy ones have 0.15 to 0.4 of it, and some lie between.", "The hybrid's gaps of these glasses can miss those of real films by about 2 eV either way. Silica's is 9.9 eV against a measured 8.9 (Afanas'ev and Stesmans, 2000).", "The quick quench leaves defects in some films, such as molecules of water, or silicon with under four anions."], "this_stack": {"electron_barrier_ev": 0.991, "hole_barrier_ev": 3.564, "r2scan_gap_at_one_k_point_ev": 1.332}, "mean_of_all_stacks": {"electron_barrier_ev": 0.341, "hole_barrier_ev": 4.214, "percent_with_a_gap": 100.0}, "partly_crystallised": false, "strongest_bragg_peak_of_the_cations": 0.196, "closest_pair_across_without_hydrogen": {"atoms": "S–O", "angstrom": 3.0}, "hydrogens_on_no_anion": 0, "quench_ps": 14.4, "structure_from_learned_potential": {"lattice_angstrom": [[10.97, 0.0, 0.0], [-5.485, 9.5, 0.0], [0.0, 0.0, 27.602]], "sites_fractional": [["W", 0.1605, 0.6818, 0.0533], ["S", 0.8272, 0.3475, 0.9964], ["S", 0.8272, 0.3498, 0.1097], ["W", 0.3271, 0.0153, 0.0531], ["S", 0.995, 0.682, 0.9959], ["S", 0.9926, 0.6822, 0.1082], ["W", 0.1605, 0.1815, 0.0536], ["S", 0.827, 0.8494, 0.9959], ["S", 0.8279, 0.8489, 0.1093], ["W", 0.3273, 0.5155, 0.0537], ["S", 0.995, 0.1829, 0.9968], ["S", 0.9938, 0.1819, 0.1099], ["W", 0.4937, 0.8486, 0.0534], ["S", 0.1612, 0.5158, 0.9972], ["S", 0.1605, 0.5158, 0.1102], ["W", 0.4939, 0.3495, 0.0534], ["S", 0.162, 0.0166, 0.9963], ["S", 0.1601, 0.0136, 0.1093], ["W", 0.6604, 0.6825, 0.0527], ["S", 0.3272, 0.3491, 0.9975], ["S", 0.327, 0.3483, 0.1103], ["W", 0.827, 0.0155, 0.053], ["S", 0.4924, 0.6815, 0.9967], ["S", 0.4943, 0.6827, 0.1098], ["W", 0.6609, 0.1823, 0.0534], ["S", 0.3268, 0.8486, 0.9972], ["S", 0.3269, 0.8491, 0.1099], ["W", 0.8266, 0.515, 0.0524], ["S", 0.4945, 0.1834, 0.9971], ["S", 0.4935, 0.1827, 0.1097], ["W", 0.9937, 0.8488, 0.0522], ["S", 0.6592, 0.5149, 0.9961], ["S", 0.6612, 0.517, 0.1092], ["W", 0.994, 0.3489, 0.0534], ["S", 0.6594, 0.0153, 0.9966], ["S", 0.6607, 0.0156, 0.1098], ["O", 0.5833, 0.9407, 0.5916], ["Ge", 0.8122, 0.5745, 0.6073], ["Ge", 0.4403, 0.6531, 0.6977], ["O", 0.2161, 0.8247, 0.8414], ["O", 0.3568, 0.2481, 0.8938], ["O", 0.5718, 0.1153, 0.6456], ["O", 0.139, 0.0851, 0.214], ["O", 0.7027, 0.6036, 0.6459], ["Ge", 0.2384, 0.8026, 0.6904], ["O", 0.1515, 0.8616, 0.2836], ["Ge", 0.7706, 0.9893, 0.4045], ["O", 0.3133, 0.8007, 0.5766], ["O", 0.9976, 0.4457, 0.8793], ["Ge", 0.3509, 0.3334, 0.6942], ["O", 0.3853, 0.2409, 0.6514], ["O", 0.9803, 0.7411, 0.367], ["O", 0.711, 0.1857, 0.7598], ["O", 0.9492, 0.3494, 0.4983], ["O", 0.9615, 0.3582, 0.7114], ["Ge", 0.3878, 0.6727, 0.2424], ["O", 0.8682, 0.1048, 0.357], ["Ge", 0.4337, 0.9711, 0.6064], ["Ge", 0.9908, 0.0027, 0.485], ["Ge", 0.601, 0.9969, 0.2458], ["O", 0.4348, 0.2634, 0.2555], ["Ge", 0.5084, 0.86, 0.3455], ["O", 0.9822, 0.7208, 0.793], ["Ge", 0.0663, 0.8949, 0.3319], ["O", 0.2522, 0.4448, 0.3065], ["O", 0.9749, 0.7347, 0.6041], ["Ge", 0.4576, 0.1796, 0.8706], ["O", 0.2445, 0.4377, 0.901], ["O", 0.1868, 0.6796, 0.3393], ["Ge", 0.3609, 0.7242, 0.5325], ["Ge", 0.1015, 0.6955, 0.3916], ["O", 0.3619, 0.4873, 0.6692], ["O", 0.4042, 0.0857, 0.5674], ["Ge", 0.5194, 0.5325, 0.7805], ["O", 0.952, 0.1096, 0.5188], ["O", 0.9283, 0.9101, 0.3061], ["O", 0.442, 0.3257, 0.4084], ["O", 0.0232, 0.5344, 0.4204], ["O", 0.8758, 0.9405, 0.435], ["O", 0.0441, 0.2021, 0.2863], ["Ge", 0.1063, 0.1531, 0.7729], ["O", 0.8551, 0.455, 0.6329], ["O", 0.4082, 0.0235, 0.9034], ["Ge", 0.3853, 0.8854, 0.864], ["O", 0.4848, 0.8507, 0.492], ["O", 0.7947, 0.0735, 0.6782], ["O", 0.0271, 0.7073, 0.212], ["O", 0.6153, 0.7765, 0.6848], ["O", 0.7645, 0.0079, 0.2547], ["O", 0.1402, 0.3669, 0.5715], ["O", 0.4328, 0.6208, 0.7606], ["Ge", 0.7075, 0.0874, 0.6257], ["O", 0.9504, 0.8623, 0.5233], ["Ge", 0.6274, 0.4067, 0.419], ["O", 0.523, 0.983, 0.303], ["O", 0.6734, 0.0577, 0.4313], ["O", 0.681, 0.341, 0.4684], ["O", 0.4304, 0.5439, 0.2223], ["Ge", 0.7579, 0.5087, 0.4987], ["O", 0.4078, 0.8521, 0.3936], ["O", 0.7213, 0.4165, 0.3659], ["O", 0.1788, 0.8217, 0.4379], ["O", 0.5013, 0.8344, 0.2152], ["O", 0.258, 0.8961, 0.744], ["O", 0.1158, 0.0135, 0.7994], ["O", 0.2152, 0.6136, 0.496], ["O", 0.2168, 0.6405, 0.2414], ["Ge", 0.8441, 0.6676, 0.7524], ["O", 0.8853, 0.8054, 0.7111], ["Ge", 0.9722, 0.2601, 0.5467], ["O", 0.6529, 0.8487, 0.366], ["O", 0.5416, 0.5154, 0.3102], ["O", 0.6934, 0.5714, 0.4503], ["Ge", 0.5919, 0.1303, 0.8058], ["O", 0.259, 0.3803, 0.4796], ["Ge", 0.4124, 0.5423, 0.336], ["Ge", 0.8902, 0.045, 0.3], ["Ge", 0.6032, 0.2757, 0.244], ["Ge", 0.8403, 0.4104, 0.3255], ["O", 0.4024, 0.5524, 0.3975], ["Ge", 0.9894, 0.8945, 0.5856], ["Ge", 0.9254, 0.4877, 0.6916], ["O", 0.9405, 0.5983, 0.5075], ["O", 0.1588, 0.2817, 0.3884], ["Ge", 0.242, 0.0022, 0.428], ["Ge", 0.3094, 0.3588, 0.8616], ["O", 0.1857, 0.2882, 0.8159], ["Ge", 0.3161, 0.3771, 0.4228], ["O", 0.5304, 0.9538, 0.8234], ["Ge", 0.1124, 0.6832, 0.2809], ["O", 0.845, 0.2159, 0.5902], ["O", 0.4716, 0.3866, 0.7427], ["O", 0.8513, 0.8994, 0.6176], ["O", 0.1668, 0.0766, 0.4649], ["O", 0.1999, 0.0271, 0.3677], ["O", 0.8071, 0.5029, 0.7306], ["O", 0.4281, 0.1332, 0.8073], ["Ge", 0.3223, 0.1689, 0.5937], ["Ge", 0.1476, 0.8727, 0.792], ["O", 0.4479, 0.7057, 0.3066], ["O", 0.4154, 0.6029, 0.5496], ["Ge", 0.5081, 0.4516, 0.25], ["Ge", 0.7644, 0.7782, 0.664], ["Ge", 0.3009, 0.422, 0.5417], ["Ge", 0.8504, 0.1818, 0.7286], ["O", 0.6989, 0.6432, 0.7855], ["O", 0.0738, 0.6534, 0.694], ["O", 0.58, 0.1235, 0.2129], ["O", 0.7224, 0.276, 0.2861], ["O", 0.7004, 0.506, 0.5572], ["O", 0.4205, 0.0714, 0.4445], ["O", 0.1815, 0.2138, 0.7162], ["O", 0.9311, 0.5558, 0.2867], ["Ge", 0.4914, 0.959, 0.4461], ["Ge", 0.0936, 0.3203, 0.336], ["O", 0.6608, 0.4554, 0.2241], ["Ge", 0.0384, 0.5267, 0.4838], ["O", 0.3725, 0.3193, 0.5578], ["O", 0.1364, 0.0601, 0.5935], ["O", 0.2868, 0.9307, 0.6471], ["O", 0.9327, 0.1205, 0.7683], ["O", 0.9729, 0.3771, 0.3437], ["O", 0.3613, 0.7483, 0.6833], ["O", 0.6432, 0.2454, 0.8592], ["O", 0.3891, 0.7571, 0.8997], ["O", 0.4741, 0.4858, 0.8409], ["H", 0.0408, 0.8017, 0.2149], ["H", 0.2302, 0.1019, 0.2242], ["H", 0.9263, 0.6432, 0.2136], ["H", 0.1234, 0.1469, 0.2348], ["H", 0.1514, 0.4209, 0.891], ["H", 0.0149, 0.5259, 0.8599], ["H", 0.3464, 0.6624, 0.887], ["H", 0.8987, 0.3791, 0.8751]]}, "structure_after_r2scan": {"lattice_angstrom": [[10.97, 0.0, 0.0], [-5.485, 9.5, 0.0], [0.0, 0.0, 27.602]], "sites_fractional": [["W", 0.1045, 0.6642, 0.0582], ["S", 0.7711, 0.3305, 0.0013], ["S", 0.7714, 0.3312, 0.1151], ["W", 0.2713, 0.9976, 0.0585], ["S", 0.9378, 0.6638, 0.0011], ["S", 0.9366, 0.6648, 0.1141], ["W", 0.1048, 0.164, 0.0585], ["S", 0.7704, 0.8304, 0.001], ["S", 0.7713, 0.8312, 0.1149], ["W", 0.2708, 0.4969, 0.0583], ["S", 0.9388, 0.1647, 0.0013], ["S", 0.9374, 0.1638, 0.115], ["W", 0.4373, 0.8303, 0.0581], ["S", 0.1051, 0.4977, 0.0013], ["S", 0.1044, 0.4975, 0.1151], ["W", 0.4378, 0.331, 0.0589], ["S", 0.1056, 0.9983, 0.0013], ["S", 0.1039, 0.9968, 0.1151], ["W", 0.6041, 0.664, 0.0583], ["S", 0.2717, 0.3304, 0.0019], ["S", 0.2707, 0.3306, 0.1156], ["W", 0.7712, 0.9973, 0.0579], ["S", 0.4372, 0.6632, 0.0014], ["S", 0.4368, 0.6637, 0.1149], ["W", 0.6047, 0.164, 0.0584], ["S", 0.2707, 0.8313, 0.0014], ["S", 0.2709, 0.8305, 0.1153], ["W", 0.7705, 0.4972, 0.0581], ["S", 0.4383, 0.1655, 0.0021], ["S", 0.4384, 0.1642, 0.1156], ["W", 0.9376, 0.8314, 0.0577], ["S", 0.6034, 0.4968, 0.0014], ["S", 0.6048, 0.4983, 0.1152], ["W", 0.9382, 0.3312, 0.0582], ["S", 0.6039, 0.9974, 0.0011], ["S", 0.6048, 0.9966, 0.1145], ["O", 0.5862, 0.9437, 0.5876], ["Ge", 0.8183, 0.5833, 0.6069], ["Ge", 0.4488, 0.6602, 0.6906], ["O", 0.2235, 0.8425, 0.8397], ["O", 0.3666, 0.2671, 0.8888], ["O", 0.5792, 0.1253, 0.6385], ["O", 0.1874, 0.0762, 0.2445], ["O", 0.7088, 0.6145, 0.6448], ["Ge", 0.2435, 0.8045, 0.6871], ["O", 0.165, 0.8434, 0.2766], ["Ge", 0.7895, 0.9902, 0.403], ["O", 0.315, 0.8112, 0.5674], ["O", 0.0113, 0.4667, 0.8742], ["Ge", 0.3651, 0.3447, 0.6928], ["O", 0.3917, 0.2343, 0.6553], ["O", 0.0081, 0.7686, 0.3626], ["O", 0.7034, 0.1778, 0.752], ["O", 0.9774, 0.3411, 0.4844], ["O", 0.9639, 0.3708, 0.7118], ["Ge", 0.4112, 0.666, 0.2444], ["O", 0.873, 0.1004, 0.3532], ["Ge", 0.4378, 0.9752, 0.6011], ["Ge", 0.0205, 0.0113, 0.4814], ["Ge", 0.623, 0.995, 0.2443], ["O", 0.4778, 0.2738, 0.2612], ["Ge", 0.5299, 0.8598, 0.3452], ["O", 0.9939, 0.7407, 0.7885], ["Ge", 0.0991, 0.9098, 0.3215], ["O", 0.2885, 0.4374, 0.3093], ["O", 0.982, 0.7417, 0.6032], ["Ge", 0.462, 0.194, 0.8648], ["O", 0.252, 0.4547, 0.8992], ["O", 0.206, 0.6814, 0.3421], ["Ge", 0.3656, 0.7288, 0.5266], ["Ge", 0.1129, 0.7086, 0.3896], ["O", 0.3857, 0.4956, 0.6624], ["O", 0.4053, 0.0929, 0.5646], ["Ge", 0.5288, 0.5499, 0.7772], ["O", 0.9766, 0.1079, 0.5195], ["O", 0.9511, 0.919, 0.3027], ["O", 0.4588, 0.3215, 0.4095], ["O", 0.0065, 0.5509, 0.4196], ["O", 0.9023, 0.9496, 0.4325], ["O", 0.0613, 0.2139, 0.2856], ["Ge", 0.1134, 0.1691, 0.769], ["O", 0.8569, 0.4606, 0.6324], ["O", 0.4181, 0.0449, 0.901], ["Ge", 0.3917, 0.9014, 0.8639], ["O", 0.4997, 0.8522, 0.4883], ["O", 0.8135, 0.096, 0.6692], ["O", 0.0292, 0.6457, 0.2147], ["O", 0.6201, 0.7946, 0.6772], ["O", 0.7876, 0.0068, 0.2502], ["O", 0.1406, 0.3769, 0.5678], ["O", 0.4405, 0.6329, 0.7535], ["Ge", 0.7141, 0.0976, 0.6184], ["O", 0.9885, 0.8724, 0.5194], ["Ge", 0.6417, 0.3899, 0.4213], ["O", 0.5515, 0.9841, 0.3025], ["O", 0.6961, 0.062, 0.4308], ["O", 0.6867, 0.3285, 0.4741], ["O", 0.468, 0.5464, 0.2259], ["Ge", 0.771, 0.5014, 0.5006], ["O", 0.428, 0.8621, 0.3912], ["O", 0.7225, 0.3735, 0.3686], ["O", 0.1994, 0.8354, 0.4351], ["O", 0.5149, 0.8296, 0.2167], ["O", 0.275, 0.8964, 0.7417], ["O", 0.1288, 0.0285, 0.7907], ["O", 0.2282, 0.6197, 0.4858], ["O", 0.2361, 0.6207, 0.2464], ["Ge", 0.8535, 0.688, 0.7492], ["O", 0.8904, 0.8236, 0.707], ["Ge", 0.9807, 0.2603, 0.5392], ["O", 0.6663, 0.8403, 0.3697], ["O", 0.5825, 0.5283, 0.3145], ["O", 0.7198, 0.5622, 0.4479], ["Ge", 0.5921, 0.136, 0.8007], ["O", 0.2767, 0.3762, 0.4819], ["Ge", 0.4458, 0.5446, 0.3396], ["Ge", 0.911, 0.0517, 0.2967], ["Ge", 0.6421, 0.28, 0.2476], ["Ge", 0.8644, 0.3959, 0.3326], ["O", 0.4226, 0.5488, 0.4008], ["Ge", 0.0016, 0.9021, 0.583], ["Ge", 0.9269, 0.4987, 0.6915], ["O", 0.9486, 0.5689, 0.5158], ["O", 0.178, 0.2762, 0.3903], ["Ge", 0.2688, 0.0141, 0.4205], ["Ge", 0.3138, 0.3761, 0.8585], ["O", 0.1828, 0.2959, 0.815], ["Ge", 0.3334, 0.3722, 0.4252], ["O", 0.5358, 0.9647, 0.8228], ["Ge", 0.1279, 0.667, 0.2828], ["O", 0.8386, 0.2188, 0.5763], ["O", 0.4825, 0.399, 0.7422], ["O", 0.855, 0.9035, 0.6099], ["O", 0.1927, 0.09, 0.457], ["O", 0.238, 0.0372, 0.3586], ["O", 0.8096, 0.5188, 0.7292], ["O", 0.4255, 0.1347, 0.8025], ["Ge", 0.3292, 0.1733, 0.5967], ["Ge", 0.1633, 0.8888, 0.7879], ["O", 0.4681, 0.7023, 0.309], ["O", 0.4182, 0.6101, 0.5481], ["Ge", 0.5515, 0.4612, 0.2546], ["Ge", 0.7703, 0.7921, 0.6594], ["Ge", 0.3081, 0.4281, 0.5437], ["Ge", 0.8538, 0.1899, 0.7235], ["O", 0.7077, 0.6641, 0.7822], ["O", 0.0708, 0.6683, 0.6928], ["O", 0.6064, 0.1278, 0.214], ["O", 0.7629, 0.2717, 0.287], ["O", 0.7094, 0.5228, 0.5555], ["O", 0.4452, 0.0814, 0.44], ["O", 0.1911, 0.2436, 0.7138], ["O", 0.9483, 0.5499, 0.2982], ["Ge", 0.5129, 0.9662, 0.4435], ["Ge", 0.1239, 0.3229, 0.3371], ["O", 0.7041, 0.4628, 0.2293], ["Ge", 0.0484, 0.5222, 0.4788], ["O", 0.3805, 0.3327, 0.566], ["O", 0.1434, 0.0676, 0.5961], ["O", 0.2947, 0.9324, 0.6433], ["O", 0.937, 0.1282, 0.7625], ["O", 0.0078, 0.3809, 0.3523], ["O", 0.3453, 0.7284, 0.6735], ["O", 0.6466, 0.2616, 0.8508], ["O", 0.3923, 0.777, 0.9023], ["O", 0.4761, 0.5072, 0.8369], ["H", 0.0567, 0.7419, 0.2061], ["H", 0.2875, 0.111, 0.2433], ["H", 0.9278, 0.5971, 0.2205], ["H", 0.1821, 0.1619, 0.2441], ["H", 0.159, 0.44, 0.8899], ["H", 0.0288, 0.5528, 0.8586], ["H", 0.3516, 0.6801, 0.8916], ["H", 0.9109, 0.404, 0.872]]}, "definitions": "The barrier for holes is the channel's valence edge less the insulator's, and that for electrons is the insulator's conduction edge less the channel's. By our own rule, the glass's valence edge passes over one filled level for every 20 anions, which in oxides usually puts it 0.2 to 0.7 eV under the highest, and with nitrogen can put it further. Its conduction edge passes over up to as many empty levels that are spread over fewer than ten atoms.", "run_times": ["r²SCAN and HSE06 on the channel in our DFT code, 2 runs (3 to 12 atoms): 22 to 28 s each on 16 vCPUs (AMD EPYC, Intel Xeon).", "melt, quench and vibrations of the glass with PET-MAD, 6 runs (114 atoms): 2,234 to 2,953 s each on 4 vCPUs (AMD EPYC).", "r²SCAN relaxation of the glass in our DFT code, 6 runs (114 atoms): 148 to 634 s each on 16 vCPUs (AMD EPYC, Intel Xeon).", "levels of the glass in our DFT code, once with HSE06 and twice with dielectric-dependent PBE0, 6 runs (114 atoms): 408 to 4,064 s each on 16 vCPUs (AMD EPYC, Intel Xeon).", "melt and quench of the film with PET-MAD, 16 runs (138 atoms): 2,166 to 3,931 s each on 4 vCPUs (AMD EPYC).", "relaxation of the sheet on the film with PET-MAD and D3, 16 runs (174 atoms): 243 to 944 s each on 4 vCPUs (AMD EPYC, Intel Xeon).", "r²SCAN+rVV10 relaxation of the stack in our DFT code, 16 runs (174 atoms): 64 to 378 s each on 16 vCPUs (AMD EPYC, Intel Xeon)."]}